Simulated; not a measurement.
{"formula": "Ca2VF8", "space_group": "C2/m", "property": "magnetic ordering temperature, exchange couplings and magnons", "method": {"name": "r²SCAN+U (U = 1 eV on V) fit to collinear orders' energies, with a classical Monte Carlo", "program": "The DFT code and UppASD 6.0.2", "known_error": "On oxides and fluorides with a U it was mostly too low, and came within a quarter of the measured ordering temperature for 7 of 9 in our first test but only 1 of 11 in a second, where it gave 0.1 to 2 times the measured one, and it was far too high for a ferromagnetic iodide."}, "notes": ["These values belong to the calculated collinear order, which may well not be the real one, and another order would have others.", "The couplings are from the energies of collinear orders, with the relaxed crystal held. 10 runs were made, in cells of up to 22 atoms. The k-meshes have 32 to 45 points.", "The remaining notes are on the crystal's structure and ground state.", "In our tests on five chlorides and bromides, the gap in r²SCAN with a U was up to 1.5 eV too narrow. We have tested no fluoride, whose gap may be several eV too narrow.", "r²SCAN+U can choose the wrong magnetic order, or give one to a crystal that really has none.", "A U can give moments to a compound with one d electron that really has none, as it does the metal SrVO₃, and VO₂, whose ions really pair."], "caution": "The crystal's structure or ground state is in some doubt; see the notes after the results.", "values": {"curie_temperature_K": null}, "structure": {"cell": {"a": 9.479, "b": 7.186, "c": 4.497, "beta": 109.93}, "sites": [["Ca", "4i", 0.3414, 0, 0.6389], ["V", "2a", 0, 0, 0], ["F", "4i", 0.1178, 0, 0.7677], ["F", "4i", 0.4075, 0, 0.1899], ["F", "8j", 0.1288, 0.1796, 0.2631]], "relaxed_in": "r²SCAN+U (U = 1 eV on V)", "starting_structure": "a guess, made by putting other elements into another crystal's structure, and relaxing or resizing it with learned potentials"}, "ground_state": {"method": "r²SCAN+U", "program": "dft", "energy_above_hull_meV_per_atom": 0, "magnetic_order": "ferromagnetic", "kind_of_order_is_decided_in_this_method": false}, "notes_on_the_results": {"notes": ["They are fitted to E = −Σ J e·e over pairs of unit vectors, so a positive J favours parallel spins. There are 5 couplings, out to 8.5 Å, which take in those of longer bonds. The fit has no separate term for one bond within that reach, at 8.37 Å, so its coupling is either missing or taken in by others. They have as many terms as there are energies, so nothing tests the fit. The spins are V 1.0 μB, by the orders' net moments.", "No coupling reaches 0.01 meV, so its spins are as good as free, and there are no values.", "The remaining notes are on the crystal's structure and ground state.", "The magnetic order is undecided, since the lowest states are too close to rank with confidence."]}, "run_times": {"this_property": ["r²SCAN+U single point, 8 runs (22 atoms, spin-polarised): from 7 s to 11 s (both of those: 45 k-points) on 16 vCPUs (AMD EPYC), summing to 78 s.", "r²SCAN+U single point, 2 runs (22 atoms, 32 k-points, spin-polarised): 18 to 23 s each on 4 vCPUs (AMD EPYC).", "Together these used 24 vCPU-minutes."]}}